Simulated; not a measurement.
{"formula": "NaTcO(PO4)", "space_group": "C2/c", "property": "band gap", "method": {"name": "HSE06, without phonons or spin–orbit coupling", "program": "dft", "known_error": "In our one test on a magnet of a 4d or 5d metal HSE06's gap was about 2 eV wider than the measured one, and in 44 magnetic insulators of 3d metals it missed by 0.7 eV on average."}, "notes": ["Whether the gap is direct is judged in the zone of the magnetic cell, which is twice as large as the crystal's primitive cell and folds its bands.", "Excitations within a partly filled d shell can absorb light far below this gap.", "The remaining notes are on the crystal's structure and ground state.", "r²SCAN can choose the wrong magnetic order, or give one to a crystal that really has none."], "values": {"band_gap_eV": 2.58, "gap_type": "indirect", "least_direct_gap_eV": 2.62}, "structure": {"cell": {"a": 6.649, "b": 8.542, "c": 7.2, "beta": 115.46}, "sites": [["Na", "4e", 0, 0.3309, 0.25], ["Tc", "4a", 0, 0, 0], ["P", "4e", 0, 0.682, 0.25], ["O", "4e", 0, 0.0698, 0.25], ["O", "8f", 0.1019, 0.2166, 0.6339], ["O", "8f", 0.1776, 0.427, 0.9051]], "relaxed_in": "r²SCAN", "starting_structure": "a calculated one from the Alexandria database"}, "ground_state": {"method": "r²SCAN", "program": "dft", "energy_above_hull_meV_per_atom": 0, "band_gap_eV": 1.24, "magnetic_order": "antiferromagnetic"}, "run_times": {"this_property": ["HSE06 single point with band energies (32 atoms, 24 k-points, bands at 6 k-points, spin-polarised): 86 s on 16 vCPUs (Intel Xeon)."]}}